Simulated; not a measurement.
{"film": "amorphous InGaZnO₄", "defect": "one added H", "method": "Plane-wave PAW DFT in VASP 6.6.1, with the potentials In_d, Ga_d_GW, Zn, O and H, at 450 eV, in a periodic amorphous cell of about 72 metal atoms, made self-consistent at the one k-point (¼, ¼, ¼). Each run begins with a rough one in PBEsol, which in a charged cell gives a BRMIX warning, as it starts from neutral atoms. Every run is a single point at a structure that r²SCAN relaxed in our DFT code, in a cell that a learned potential had quenched. A defect's structure is a minimum from a search about one site. It needn't be the lowest there, nor its charge the stable one. The cell has one defect for about 100 O, and a uniform background cancels any charge. Its O are matched to the perfect film's by the least movement, which also names any vacant site, and a distance from the defect is from the nearest of that site and its H. The O K edge is the absorption of X-rays by one O's 1s electron, in the dipole approximation, as the mean of three polarisations. The cell is made self-consistent, without spin, with a whole 1s electron or half of one taken from that O and from the cell, in the meta-GGA r²SCAN or LAK. With that density held, the empty levels are found at four special k-points. A line's energy is its level, plus the cost in total energy of the whole hole in the same functional, plus one constant for each method, which puts crystalline ZnO's highest peak at 537.6 eV, the median of seven published spectra, which span 1.1 eV. Lines are Gaussians, 1 eV wide at half height, and there are no vibrations or excitations of a second electron. Everything is for 528 to 548 eV. The edge is where the cross-section first reaches 0.25 Mb, the mean energy is weighted by it, and a peak is a maximum that stands out by 3% of the highest. An initial-state shift is the depth of r²SCAN's 1s level with no hole, less the mean in the perfect cell. For that, the levels of the half of the atoms that lie furthest from the defect are aligned with the perfect cell's. The O is the hydroxyl's, or at a vacancy the one within 4 Å whose level the vacancy changes most, up or down. It's compared with the O at the same site of the perfect film. A film's spectrum would be the mean over all its O. The initial-state shifts aren't corrected for the charged defect's periodic images or background. In, Ga and Zn count as bonded to O within 2.65, 2.35 and 2.5 Å, and to H within 2.45, 2.2 and 2.25, and H to O within 1.3.", "film's_making": "The film is modelled by 8 cubic, periodic and stoichiometric cells of 168 atoms, with no surface and no hydrogen of their own. A learned potential cooled each from a melt, at 10 K/ps from 1,900 to 700 K, at no pressure. r²SCAN relaxed the cells to zero pressure, though a cube keeps a shear stress of about 1 GPa, and aged them: it put a vacancy (neutral, and +2) or a proton at each O, or a hydride beside each metal atom, relaxed, undid that and relaxed again, and kept any form that was over 0.04 eV lower with no O–O or metal–metal bond. A wider search can still find lower ones. A sputtered or ALD film isn't made so, and its structure may differ.", "known_errors": "At three sites in r²SCAN with a whole hole, a 3×3×3 mesh in place of the four k-points changed the cross-section by 1% on average, and moved the edge and peaks by at most 0.1 eV, though a faint peak can come or go. No larger cell was tried, and no second code has repeated a spectrum.", "lab_check": "Six measured peaks of crystalline β-Ga₂O₃, In₂O₃ and Mg(OH)₂ were compared with our nearest ones. On the scale that we had fixed beforehand, from the highest peaks of ZnO and MgO, r²SCAN's with a whole hole were 1.0 eV off on average, or 30% of the peaks' spacing, which misses our bar of 15%. That matched different peaks of MgO, so after seeing the spectra we set the scale here on ZnO alone. On it the miss is 0.5 eV (15%) with a whole hole in either functional, which is no fresh test. Half a hole does as well on the oxides, but gives no separate first peak in the hydroxide. The heights weren't checked, and we found no measured spectrum of a film like these or of a defect.", "series": "O K edges: added H atoms in amorphous InGaZnO₄", "cell": {"name": "cell 1, site 77", "atoms_with_no_defect": "In24 Ga24 Zn24 O96", "side_Å": 12.93, "film's_density_g/cm³": 5.84}, "charge": "+1", "hydrogen_is": "a hydroxyl", "atoms_within_4_Å_of_the_defect_or_described_below,_by_their_numbers_in_this_cell,_xyz_in_Å": "H 168: 0.00 0.00 0.00; O 145: -0.73 0.64 0.11; O 77: 0.88 -1.24 0.99; Zn 49: -1.71 0.24 -1.53; O 102: -0.81 -1.50 -1.65; Zn 69: 2.03 0.42 1.32; In 8: -0.73 -0.29 2.34; In 15: 0.15 2.56 0.05; O 109: 2.05 1.73 -0.09; O 96: 0.54 1.39 2.30; In 7: 0.10 -2.75 -0.19; O 136: -2.25 -1.64 1.70; O 144: -1.24 1.00 -3.21; O 146: -3.37 1.03 -0.88; Zn 68: 1.85 -2.28 2.43; O 131: -1.74 3.33 0.66; O 91: 3.97 -0.22 -0.41", "O": "atom 145", "is": "a hydroxyl's O", "neighbours_(and_how_many_O_each_metal_has)": "Zn at 1.95 Å (4 O), In at 2.11 Å (6 O), In at 2.41 Å (6 O); H at 0.979 Å", "from_the_defect_Å": 0.98, "in_the_perfect_film": "Zn at 1.97 Å (4 O), Zn at 2.03 Å (4 O), In at 2.11 Å (6 O), In at 2.19 Å (6 O)", "moved_from_there_Å": 0.77, "initial-state_shift_in_r²SCAN_eV": 0.4, "of_which_the_change_from_the_perfect_film_eV": 0.79, "absorption_in_the_perfect_film": {"cross-section_in_Mb_at_every_0.5_eV_from_528_eV": {"r²SCAN, whole hole": "0.00 0.00 0.00 0.00 0.01 0.03 0.09 0.23 0.43 0.67 0.88 1.04 1.05 0.81 0.58 0.45 0.44 0.48 0.52 0.60 0.71 0.78 0.84 0.75 0.58 0.51 0.49 0.49 0.56 0.58 0.50 0.39 0.34 0.34 0.34 0.35 0.36 0.36 0.38 0.43 0.46", "r²SCAN, half a hole": "0.00 0.00 0.00 0.01 0.02 0.06 0.13 0.25 0.42 0.60 0.86 1.20 1.19 0.94 0.70 0.57 0.54 0.52 0.56 0.65 0.78 0.95 0.98 0.82 0.71 0.65 0.59 0.63 0.72 0.72 0.58 0.47 0.43 0.40 0.41 0.42 0.40 0.40 0.45 0.48 0.50", "LAK, whole hole": "0.00 0.00 0.00 0.00 0.01 0.04 0.11 0.26 0.49 0.74 0.90 1.02 0.97 0.73 0.53 0.42 0.43 0.48 0.52 0.60 0.68 0.75 0.79 0.67 0.53 0.47 0.46 0.48 0.55 0.56 0.49 0.38 0.34 0.33 0.33 0.34 0.36 0.36 0.38 0.43 0.46"}, "peaks_in_eV_(and_Mb)": {"r²SCAN, whole hole": "533.8 (1.09), 539.0 (0.84), 542.3 (0.58)", "r²SCAN, half a hole": "533.7 (1.24), 538.8 (1.00), 542.2 (0.74)", "LAK, whole hole": "533.7 (1.03), 538.9 (0.79), 542.3 (0.57)"}, "edge_eV": {"r²SCAN, whole hole": 531.56, "r²SCAN, half a hole": 531.49, "LAK, whole hole": 531.47}, "mean_energy_eV": {"r²SCAN, whole hole": 538.67, "r²SCAN, half a hole": 538.81, "LAK, whole hole": 538.62}}, "absorption_with_the_defect": {"cross-section_in_Mb_at_every_0.5_eV_from_528_eV": {"r²SCAN, whole hole": "0.00 0.00 0.00 0.00 0.00 0.00 0.00 0.00 0.01 0.04 0.11 0.25 0.46 0.66 0.75 0.91 1.17 1.22 0.97 0.75 0.75 0.81 0.86 0.89 0.87 0.87 0.84 0.75 0.61 0.54 0.57 0.56 0.49 0.44 0.39 0.37 0.35 0.32 0.33 0.36 0.37", "r²SCAN, half a hole": "0.00 0.00 0.00 0.00 0.00 0.00 0.00 0.01 0.03 0.06 0.13 0.24 0.39 0.59 0.73 0.72 0.72 0.80 0.81 0.73 0.73 0.79 0.92 1.06 1.15 1.11 1.07 0.98 0.84 0.82 0.85 0.76 0.67 0.57 0.52 0.48 0.42 0.40 0.42 0.44 0.44", "LAK, whole hole": "0.00 0.00 0.00 0.00 0.00 0.00 0.00 0.00 0.01 0.04 0.10 0.25 0.47 0.66 0.78 0.98 1.19 1.12 0.88 0.73 0.77 0.81 0.81 0.82 0.80 0.82 0.80 0.73 0.62 0.56 0.59 0.59 0.49 0.44 0.39 0.37 0.35 0.32 0.32 0.35 0.37"}, "peaks_in_eV_(and_Mb)": {"r²SCAN, whole hole": "536.3 (1.24), 539.4 (0.89), 543.2 (0.58)", "r²SCAN, half a hole": "536.8 (0.83), 540.0 (1.15), 542.9 (0.85)", "LAK, whole hole": "536.1 (1.20), 539.3 (0.82), 543.2 (0.60)"}, "edge_eV": {"r²SCAN, whole hole": 533.5, "r²SCAN, half a hole": 533.56, "LAK, whole hole": 533.51}, "mean_energy_eV": {"r²SCAN, whole hole": 539.62, "r²SCAN, half a hole": 540.28, "LAK, whole hole": 539.62}}, "change_from_the_perfect_film_eV": {"edge": {"r²SCAN, whole hole": 1.94, "r²SCAN, half a hole": 2.07, "LAK, whole hole": 2.04}, "mean energy": {"r²SCAN, whole hole": 0.95, "r²SCAN, half a hole": 1.47, "LAK, whole hole": 1.0}}, "run_times": ["r²SCAN ground state, with core levels and field gradients, in VASP, 2 runs (168 to 169 atoms): 577 to 849 s each on 16 vCPUs (AMD EPYC).", "r²SCAN single point with a core hole, and its absorption at that density, in VASP, 2 runs (168 to 169 atoms): 2,119 to 2,164 s each on 16 vCPUs (AMD EPYC, Intel Xeon).", "r²SCAN single point with half a core hole, and its absorption at that density, in VASP, 2 runs (168 to 169 atoms): 2,006 to 2,091 s each on 16 vCPUs (Intel Xeon).", "LAK single point with a core hole, and its absorption at that density, in VASP, 2 runs (168 to 169 atoms): 2,340 to 2,676 s each on 16 vCPUs (AMD EPYC, Intel Xeon).", "LAK ground state, with core levels and field gradients, in VASP, 2 runs (168 to 169 atoms): 547 to 887 s each on 16 vCPUs (AMD EPYC)."]}